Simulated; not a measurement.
{"formula": "LaRhPO", "space_group": "P4/nmm", "property": "magnetic ground state among collinear orders", "method": {"name": "r²SCAN", "program": "dft", "known_error": "On metals with no moment on V to Ni or in an f shell in our tests, it told rightly whether a magnet has a net moment or is an antiferromagnet in 4 of 7, gave moments to 7 of 18 that have no magnetic order, and made weak magnets' moments several times too large. Its competing phases and elements may have used one too. Put on one zero, their energies agreed within 0.13 meV per atom in nine of ten, but about one magnetic run in fifty ended in another state."}, "notes": ["The moments are spins alone, and a site's is that within a sphere whose radius is about 0.4 of its atom's shortest bond.", "The polarisation is averaged over about 0.1 eV."], "caution": "Some of these results are doubtful; see the notes after them.", "structure": {"origin_choice": 2, "cell": {"a": 4.046, "c": 8.541}, "sites": [["La", "2c", 0.25, 0.25, 0.3556], ["Rh", "2a", 0.75, 0.25, 0], ["P", "2c", 0.25, 0.25, 0.8599], ["O", "2b", 0.75, 0.25, 0.5]], "relaxed_in": "r²SCAN", "starting_structure": "a calculated one from the Alexandria database"}, "values": {"magnetic_order": "ferromagnetic", "kind_of_order_is_decided_in_this_method": false, "net_moment_μB_per_formula_unit": 0.36, "magnetisation_T": 0.06, "site_moments_μB": {"Rh": 0.29}, "spin_polarisation_at_fermi_level_percent": 32, "list_of_orders": [{"order": "spins opposed in all of the Rh–Rh pairs at 8.54 Å", "energy_meV_per_magnetic_atom": 0.0}, {"order": "spins opposed in half of the Rh–Rh pairs at 8.54 Å", "energy_meV_per_magnetic_atom": 0.0}, {"order": "parallel spins", "energy_meV_per_magnetic_atom": 0}, {"order": "no moments", "energy_meV_per_magnetic_atom": 14.3}]}, "ground_state": {"method": "r²SCAN", "program": "dft", "energy_above_hull_meV_per_atom": 0}, "notes_on_the_results": {"notes": ["By their coarse meshes of k-points, the list's energies can be several meV off.", "The magnetic order is undecided, since the lowest states are too close to rank with confidence. One of them has opposed spins and no net moment, and the values are for another. DFT often gives a metal weak moments that the real one lacks, so this one's may not be real.", "This is the lowest state found from 11 collinear starts. The list's distances and energies, per Rh, are from rougher runs with fewer k-points, on the structure relaxed from parallel spins. With the full k-points, and relaxed only where that promised a gain, the best other state lies 0.1 meV per Rh higher."]}}